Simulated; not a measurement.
{"material": "Fddd TiSi₂(111) on I4/mcm V₅Si₃(100)", "family": "joints between two conductors", "design": {"substrate": "V5Si3", "film": "TiSi2", "fit": 1}, "method": "One abrupt interface between two stoichiometric slabs in vacuum, at 0 K, with the film strained to the substrate. Indices are on the axes of each space group's standard setting. Each crystal was relaxed beforehand in r²SCAN+rVV10 in VASP. The learned potential PET-MAD ranked its faces and endings, and with D3 chose the arrangement, and but for magnetic metals and some other magnets set the film's thinning and inner displacements and each slab's far face, which DFT holds as they are. r²SCAN+rVV10 in our DFT code (PAW, 480 eV, dipole correction) relaxed up to 6 Å on each side of the interface, and the same atoms of each slab alone, for up to three pairs of endings. The values are those of the pair with the highest work of separation less the cost of its two cuts, which is the potential's less what the bare slabs gain in DFT.", "check_against_measurements": {"summary": "The works were compared with published values for 30 pairs. The 6 pairs of solid elements, whose values rest on estimated surface energies, were 0.27 J/m² off (root mean square), but the 24 of a metal on a carbide, nitride or boride, mostly measured as liquid drops and then raised by 28% (the median by which the solid metals' calculated surface energies exceed their liquids' measured surface tensions), were 1.3 J/m² too high on average, and their differences hardly beat predicting none (1.15 against 1.26 J/m²). The work functions of 41 faces, nearly all of elements, were 0.31 eV off, and 0.11 eV too low on average. Works between other compounds, and the distance, are unchecked. About a fifth of the library was added after this comparison: most of its magnets, ordered alloys and semimetals, every crystal of over 24 atoms, and those with Pr, Nd or a noble gas.", "properties": {"work of separation": {"bar": "missed, with an error in a change of 1.18 J/m², against a bar of 0.45 and 1.44 for predicting no change", "least_change_taken_as_resolved": "1.45 J/m²"}, "contact potential": {"bar": "missed, with an error in a change of 0.41 eV, against a bar of 0.30 and 0.82 for predicting no change", "least_change_taken_as_resolved": "0.45 eV"}}}, "warnings": ["Nothing tests how far the two crystals would react in time, or whether this interface could be grown. Other faces, endings or oxygen contents can give very different values."], "substrate": {"formula": "V5Si3", "space_group": "I4/mcm", "lattice_lengths_A": [9.34, 9.34, 4.69], "face": "(100)", "cells_in_the_ending": 1, "outer_planes_before_relaxing": "V₂, V₂ at 0.5 Å, Si₂ at 1.0 Å, V₂ at 1.9 Å", "on_the_relaxed_bare_face": "each element's outermost atom lies at a depth of 0.0 Å for V and 0.7 Å for Si", "bare_work_function_eV": 3.76}, "film": {"formula": "TiSi2", "space_group": "Fddd", "lattice_lengths_A": [4.777, 8.226, 8.508], "face": "(111)", "cells_in_the_ending": 1, "outer_planes_before_relaxing": "Si, Si at 0.9 Å, Ti at 1.3 Å, Ti at 2.2 Å (the cut goes through a plane of Si₂, and leaves it partly filled, with Si)", "on_the_relaxed_bare_face": "each element's outermost atom lies at a depth of 0.0 Å for Si and 1.0 Å for Ti", "note": "The lattice lengths are the unstrained crystal's, and the bare levels the strained film's.", "bare_work_function_eV": 4.57}, "fit": "4 cells of TiSi₂(111) on 2 of V₅Si₃(100), with [1-10] along [001], in 87.6 Å² and 192 atoms; the film is strained by −1.2% and −1.5% in the plane and +0.7% along its normal", "values": {"work_of_separation_J_per_m2": 4.16, "shortest_distance_across_A": 2.35, "contact_potential_eV": 0.81}, "standard_errors": {}, "definitions": {"work_of_separation_J_per_m2": "The energy to part the interface into two relaxed slabs, with the film still strained.", "shortest_distance_across_A": "The shortest distance between an atom of the substrate and one of the film.", "contact_potential_eV": "The film's work function less the substrate's, on the bare faces that join."}, "search": ["the learned potential PET-MAD, with D3's dispersion, relaxed 30 placings of 3 pairs of endings, and has a work of separation of 4.83 J/m² for this one", "V₅Si₃ ends, before relaxing and in one cell of its face, in V₂, V₂ at 0.5 Å, Si₂ at 1.0 Å, V₂ at 1.9 Å", "TiSi₂ ends, before relaxing and in one cell of its face, in Si, Si at 0.9 Å, Ti at 1.3 Å, Ti at 2.2 Å (the cut goes through a plane of Si₂, and leaves it partly filled, with Si)"], "other_endings": ["in the same DFT with V₅Si₃ ending in V₂, Si₂ at 1.0 Å, V₂ at 1.9 Å, V₂Si₂ at 2.6 Å, which ranks 1.11 J/m² behind: contact potential +0.95 eV and work of separation 2.91 J/m², with a bare work function of 3.62 eV for V₅Si₃ and Si–V nearest across (its joined cell's furthest atom, of Si, moved 1.44 Å; less sure, for a rearranged joined cell)", "in the same DFT with V₅Si₃ ending in Si₂, V₂ at 0.9 Å, V₂Si₂ at 1.6 Å, V₂ at 2.2 Å, which ranks 1.24 J/m² behind: contact potential −0.32 eV and work of separation 2.93 J/m², with a bare work function of 4.89 eV for V₅Si₃ and Si–Si nearest across (its joined cell's furthest atom, of Si, moved 0.69 Å)"], "bonding": "shortest distance across 2.35 Å (Si–V, the film's atom first); contacts within 1.17 times their covalent radii and 0.7 Å of both atoms' shortest: Si–V 29.7 per nm² at 2.35–3.01 Å, Si–Si 2.3 per nm² at 2.35–2.56 Å, Ti–V 9.1 per nm² at 2.67–3.53 Å, Ti–Si 2.3 per nm² at 2.74–2.99 Å", "structure": {"cell_A": [[4.69, 0.0, 0.0], [0.0, 18.68, 0.0], [0.0, 0.0, 43.2]], "symbols": "Si Si V V V V Si Si V V Si Si V V V V Si Si V V V V Si Si V V Si Si V V V V Si Si V V V V Si Si V V Si Si V V V V Si Si V V V V Si Si V V Si Si V V V V Si Si V V V V Si Si V V Si Si V V V V Si Si V V V V Si Si V V Si Si V V V V Si Si Ti Ti Si Si Si Si Ti Ti Si Si Si Si Ti Ti Si Si Si Si Ti Ti Si Si Si Si Ti Ti Si Si Si Si Ti Ti Si Si Si Si Ti Ti Si Si Si Si Ti Ti Si Si Si Si Ti Ti Si Si Si Si Ti Ti Si Si Si Si Ti Ti Si Si Si Si Ti Ti Si Si Si Si Ti Ti Si Si Si Si Ti Ti Si Si Si Si Ti Ti Si Si Si Si Ti Ti Si Si", "substrate_atoms": 96, "positions_from_the_learned_potential_A": [[0.0, 7.67, 7.55], [2.35, 1.68, 7.54], [0.01, 2.46, 8.27], [2.35, 6.88, 8.27], [3.52, 0.0, 8.98], [1.18, 0.0, 8.98], [3.52, 4.67, 8.81], [1.18, 4.67, 8.81], [0.0, 6.69, 9.76], [2.35, 2.65, 9.76], [0.0, 1.55, 10.53], [2.35, 7.79, 10.53], [0.0, 4.0, 11.01], [2.35, 5.34, 11.01], [2.35, 0.71, 11.55], [0.0, 8.63, 11.55], [2.34, 3.14, 12.11], [4.69, 6.2, 12.11], [2.35, 7.24, 12.94], [0.0, 2.1, 12.94], [1.17, 4.67, 13.64], [3.52, 4.67, 13.64], [1.17, 0.0, 13.64], [3.52, 0.0, 13.64], [2.35, 2.1, 14.33], [0.0, 7.24, 14.33], [2.35, 6.22, 15.19], [0.0, 3.12, 15.19], [2.34, 8.64, 15.72], [4.68, 0.69, 15.74], [0.01, 5.37, 16.18], [2.36, 3.97, 16.18], [4.69, 7.79, 16.75], [2.34, 1.54, 16.75], [0.01, 2.57, 17.61], [2.36, 6.79, 17.6], [3.46, 0.0, 18.37], [1.11, 0.04, 18.33], [3.56, 4.68, 18.27], [1.22, 4.7, 18.26], [0.02, 6.76, 19.01], [2.35, 2.6, 18.96], [4.65, 1.64, 19.91], [2.3, 7.76, 19.89], [0.14, 4.04, 20.33], [2.48, 5.35, 20.36], [2.24, 0.67, 20.91], [4.6, 8.7, 20.75], [0.0, 17.01, 7.55], [2.35, 11.02, 7.54], [0.01, 11.8, 8.27], [2.35, 16.22, 8.27], [3.52, 9.34, 8.98], [1.18, 9.34, 8.98], [3.52, 14.01, 8.81], [1.18, 14.01, 8.81], [0.0, 16.03, 9.76], [2.35, 11.99, 9.76], [0.0, 10.89, 10.53], [2.35, 17.13, 10.53], [0.0, 13.34, 11.01], [2.35, 14.68, 11.01], [2.35, 10.05, 11.55], [0.0, 17.97, 11.55], [2.34, 12.48, 12.11], [4.69, 15.54, 12.11], [2.35, 16.58, 12.94], [0.0, 11.44, 12.94], [1.17, 14.01, 13.64], [3.52, 14.01, 13.64], [1.17, 9.34, 13.64], [3.52, 9.34, 13.64], [2.35, 11.44, 14.33], [0.0, 16.58, 14.33], [2.35, 15.56, 15.19], [0.0, 12.46, 15.19], [2.33, 17.97, 15.74], [4.69, 10.04, 15.71], [4.67, 14.72, 16.15], [2.35, 13.3, 16.14], [4.65, 17.11, 16.82], [2.33, 10.88, 16.73], [4.69, 11.91, 17.55], [2.32, 16.14, 17.62], [3.49, 9.33, 18.3], [1.15, 9.35, 18.28], [3.54, 14.01, 18.23], [1.16, 14.02, 18.17], [4.62, 16.06, 19.2], [2.34, 11.98, 18.91], [4.62, 10.98, 19.86], [2.18, 17.12, 19.92], [0.26, 13.46, 20.43], [2.29, 14.66, 20.14], [2.2, 10.11, 20.55], [4.49, 18.07, 20.75], [0.63, 3.82, 35.66], [3.08, 1.07, 35.07], [4.2, 17.51, 34.71], [0.66, 1.58, 33.92], [1.89, 18.07, 33.31], [3.02, 2.16, 32.57], [4.17, 18.65, 32.29], [0.6, 2.68, 31.32], [1.85, 0.54, 30.99], [4.16, 17.32, 30.1], [4.2, 1.13, 29.76], [1.83, 17.92, 28.84], [1.8, 1.71, 28.54], [4.12, 18.49, 27.62], [4.16, 2.3, 27.28], [1.86, 0.43, 26.35], [1.84, 2.92, 26.04], [4.29, 1.0, 25.07], [0.68, 17.38, 24.87], [2.02, 1.68, 23.85], [3.13, 18.02, 23.54], [4.31, 2.14, 22.54], [0.79, 0.0, 22.83], [2.24, 3.06, 21.32], [1.8, 17.83, 35.66], [4.25, 15.08, 35.07], [0.68, 12.84, 34.71], [1.83, 15.59, 33.92], [3.06, 13.4, 33.31], [4.2, 16.17, 32.57], [0.65, 13.98, 32.29], [1.77, 16.69, 31.32], [3.02, 14.55, 30.99], [0.64, 12.65, 30.1], [0.68, 15.14, 29.76], [3.0, 13.25, 28.84], [2.98, 15.72, 28.54], [0.61, 13.82, 27.62], [0.65, 16.31, 27.28], [2.98, 14.42, 26.38], [3.08, 16.93, 26.04], [0.7, 14.96, 25.08], [1.76, 12.77, 24.88], [3.0, 15.54, 24.04], [4.1, 13.37, 23.49], [1.05, 16.27, 22.48], [1.7, 13.89, 22.51], [3.52, 15.93, 21.64], [2.97, 13.16, 35.66], [0.73, 10.41, 35.07], [1.85, 8.17, 34.71], [3.0, 10.92, 33.92], [4.24, 8.73, 33.31], [0.68, 11.5, 32.57], [1.82, 9.31, 32.29], [2.95, 12.02, 31.32], [4.19, 9.88, 30.99], [1.82, 7.98, 30.1], [1.85, 10.47, 29.76], [4.18, 8.58, 28.84], [4.15, 11.05, 28.54], [1.78, 9.15, 27.62], [1.82, 11.64, 27.28], [4.11, 9.74, 26.41], [4.18, 12.25, 26.09], [1.78, 10.29, 25.18], [2.93, 8.13, 24.85], [4.01, 10.92, 24.1], [0.64, 8.73, 23.54], [1.46, 11.37, 22.8], [3.06, 9.42, 22.61], [3.03, 12.38, 21.24], [4.14, 8.49, 35.66], [1.9, 5.74, 35.07], [3.02, 3.5, 34.71], [4.18, 6.25, 33.92], [0.72, 4.06, 33.31], [1.85, 6.83, 32.57], [2.99, 4.64, 32.29], [4.12, 7.35, 31.32], [0.68, 5.21, 30.99], [2.99, 3.31, 30.1], [3.03, 5.8, 29.76], [0.66, 3.91, 28.84], [0.63, 6.38, 28.54], [2.95, 4.48, 27.62], [2.99, 6.97, 27.28], [0.59, 5.08, 26.35], [0.66, 7.59, 26.06], [2.94, 5.67, 25.1], [4.07, 3.45, 24.8], [0.48, 6.31, 23.99], [1.65, 4.14, 23.53], [2.8, 6.95, 22.63], [3.86, 4.66, 22.48], [0.5, 6.4, 21.42]], "relaxed_positions_A": [[0.0, 7.67, 7.55], [2.35, 1.68, 7.54], [0.01, 2.46, 8.27], [2.35, 6.88, 8.27], [3.52, 0.0, 8.98], [1.18, 0.0, 8.98], [3.52, 4.67, 8.81], [1.18, 4.67, 8.81], [0.0, 6.69, 9.76], [2.35, 2.65, 9.76], [0.0, 1.55, 10.53], [2.35, 7.79, 10.53], [0.0, 4.0, 11.01], [2.35, 5.34, 11.01], [2.35, 0.71, 11.55], [0.0, 8.63, 11.55], [2.34, 3.14, 12.11], [4.69, 6.2, 12.11], [2.35, 7.24, 12.94], [0.0, 2.1, 12.94], [1.17, 4.67, 13.64], [3.52, 4.67, 13.64], [1.17, 0.0, 13.64], [3.52, 0.0, 13.64], [2.35, 2.1, 14.33], [0.0, 7.24, 14.33], [2.35, 6.22, 15.19], [0.0, 3.12, 15.19], [2.34, 8.63, 15.72], [4.68, 0.69, 15.74], [0.01, 5.36, 16.21], [2.35, 3.98, 16.22], [4.69, 7.77, 16.74], [2.34, 1.56, 16.75], [0.01, 2.59, 17.61], [2.36, 6.78, 17.61], [3.47, 0.04, 18.34], [1.12, 0.08, 18.31], [3.55, 4.68, 18.3], [1.21, 4.7, 18.31], [0.0, 6.78, 19.02], [2.34, 2.59, 18.98], [4.66, 1.65, 19.92], [2.31, 7.76, 19.92], [0.1, 4.03, 20.38], [2.49, 5.37, 20.44], [2.25, 0.63, 20.98], [4.59, 8.69, 20.8], [0.0, 17.01, 7.55], [2.35, 11.02, 7.54], [0.01, 11.8, 8.27], [2.35, 16.22, 8.27], [3.52, 9.34, 8.98], [1.18, 9.34, 8.98], [3.52, 14.01, 8.81], [1.18, 14.01, 8.81], [0.0, 16.03, 9.76], [2.35, 11.99, 9.76], [0.0, 10.89, 10.53], [2.35, 17.13, 10.53], [0.0, 13.34, 11.01], [2.35, 14.68, 11.01], [2.35, 10.05, 11.55], [0.0, 17.97, 11.55], [2.34, 12.48, 12.11], [4.69, 15.54, 12.11], [2.35, 16.58, 12.94], [0.0, 11.44, 12.94], [1.17, 14.01, 13.64], [3.52, 14.01, 13.64], [1.17, 9.34, 13.64], [3.52, 9.34, 13.64], [2.35, 11.44, 14.33], [0.0, 16.58, 14.33], [2.35, 15.56, 15.19], [0.0, 12.46, 15.19], [2.33, 17.98, 15.74], [4.69, 10.03, 15.72], [4.68, 14.71, 16.21], [2.35, 13.31, 16.19], [4.67, 17.12, 16.84], [2.35, 10.88, 16.73], [4.72, 11.92, 17.56], [2.35, 16.11, 17.59], [3.48, 9.3, 18.28], [1.14, 9.33, 18.27], [3.56, 13.99, 18.31], [1.19, 14.05, 18.26], [4.6, 16.06, 19.25], [2.32, 11.95, 18.93], [4.54, 10.92, 19.84], [2.15, 17.12, 19.82], [0.38, 13.26, 20.46], [2.38, 14.63, 20.3], [2.09, 10.14, 20.59], [4.49, 18.09, 20.71], [0.55, 3.73, 35.79], [3.0, 0.98, 35.21], [4.12, 17.42, 34.84], [0.58, 1.49, 34.05], [1.82, 17.98, 33.45], [2.95, 2.07, 32.71], [4.09, 18.56, 32.42], [0.53, 2.59, 31.46], [1.77, 0.45, 31.13], [4.09, 17.23, 30.24], [4.12, 1.04, 29.89], [1.76, 17.83, 28.97], [1.73, 1.62, 28.68], [4.05, 18.4, 27.75], [4.09, 2.21, 27.41], [1.77, 0.33, 26.48], [1.76, 2.83, 26.15], [4.18, 0.9, 25.22], [0.6, 17.32, 24.97], [1.93, 1.58, 23.93], [3.03, 17.97, 23.67], [4.26, 2.07, 22.6], [0.72, -0.11, 22.83], [2.23, 3.05, 21.36], [1.72, 17.74, 35.79], [4.17, 14.99, 35.21], [0.6, 12.75, 34.84], [1.75, 15.5, 34.05], [2.99, 13.31, 33.45], [4.12, 16.08, 32.71], [0.57, 13.89, 32.42], [1.7, 16.6, 31.46], [2.94, 14.46, 31.13], [0.57, 12.56, 30.24], [0.61, 15.05, 29.89], [2.93, 13.16, 28.97], [2.9, 15.63, 28.68], [0.53, 13.73, 27.75], [0.57, 16.22, 27.41], [2.89, 14.32, 26.5], [2.98, 16.83, 26.16], [0.6, 14.87, 25.22], [1.71, 12.68, 24.98], [2.95, 15.47, 24.1], [4.02, 13.28, 23.56], [0.79, 16.1, 22.67], [1.64, 13.81, 22.59], [3.23, 16.3, 21.74], [2.9, 13.07, 35.79], [0.66, 10.32, 35.21], [1.78, 8.08, 34.84], [2.93, 10.83, 34.05], [4.16, 8.64, 33.45], [0.6, 11.41, 32.71], [1.75, 9.22, 32.42], [2.87, 11.93, 31.46], [4.12, 9.79, 31.13], [1.74, 7.89, 30.24], [1.78, 10.38, 29.89], [4.1, 8.49, 28.97], [4.07, 10.96, 28.68], [1.7, 9.06, 27.75], [1.74, 11.55, 27.41], [4.01, 9.65, 26.53], [4.1, 12.14, 26.23], [1.67, 10.19, 25.3], [2.86, 8.05, 24.94], [3.91, 10.83, 24.18], [0.55, 8.63, 23.6], [1.43, 11.3, 22.9], [3.0, 9.36, 22.61], [2.99, 12.35, 21.3], [4.07, 8.4, 35.79], [1.83, 5.65, 35.21], [2.95, 3.41, 34.84], [4.1, 6.16, 34.05], [0.64, 3.97, 33.45], [1.78, 6.74, 32.71], [2.92, 4.55, 32.42], [4.04, 7.26, 31.46], [0.6, 5.12, 31.13], [2.91, 3.22, 30.24], [2.95, 5.71, 29.89], [0.58, 3.82, 28.97], [0.56, 6.29, 28.68], [2.88, 4.39, 27.75], [2.92, 6.88, 27.41], [0.51, 4.99, 26.47], [0.57, 7.5, 26.21], [2.85, 5.56, 25.24], [4.01, 3.36, 24.9], [0.42, 6.21, 24.09], [1.6, 4.06, 23.61], [2.74, 6.86, 22.73], [3.84, 4.59, 22.57], [0.44, 6.38, 21.48]], "largest_force_eV_per_A": 0.064}, "run_times": ["structure search with the learned potential PET-MAD and D3 (192 atoms): 441 s on 16 vCPUs (Intel Xeon).", "r²SCAN+rVV10 relaxation of a slab in our DFT code, 7 runs (96 to 192 atoms): 94 to 1,965 s each on 16 vCPUs (Intel Xeon).", "r²SCAN+rVV10 single point of a slab in our DFT code, 3 runs (192 atoms): 172 to 226 s each on 60 vCPUs (AMD EPYC, Intel Xeon).", "r²SCAN+rVV10 single point of a slab in our DFT code, 4 runs (96 atoms): 95 to 126 s each on 16 vCPUs (Intel Xeon)."]}